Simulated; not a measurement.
{"material": "P4/mcc TaTe₄(110) on P4/mmm NbIr(100)", "family": "joints between two conductors", "design": {"substrate": "NbIr", "film": "TaTe4", "fit": 1}, "method": "One abrupt interface between two stoichiometric slabs in vacuum, at 0 K, with the film strained to the substrate. Indices are on the axes of each space group's standard setting. Each crystal was relaxed beforehand in r²SCAN+rVV10 in VASP. The learned potential PET-MAD ranked its faces and endings, and with D3 chose the arrangement, and but for magnetic metals and some other magnets set the film's thinning and inner displacements and each slab's far face, which DFT holds as they are. r²SCAN+rVV10 in our DFT code (PAW, 480 eV, dipole correction) relaxed up to 6 Å on each side of the interface, and the same atoms of each slab alone, for up to three pairs of endings. The values are those of the pair with the highest work of separation less the cost of its two cuts, which is the potential's less what the bare slabs gain in DFT.", "check_against_measurements": {"summary": "The works were compared with published values for 30 pairs. The 6 pairs of solid elements, whose values rest on estimated surface energies, were 0.27 J/m² off (root mean square), but the 24 of a metal on a carbide, nitride or boride, mostly measured as liquid drops and then raised by 28% (the median by which the solid metals' calculated surface energies exceed their liquids' measured surface tensions), were 1.3 J/m² too high on average, and their differences hardly beat predicting none (1.15 against 1.26 J/m²). The work functions of 41 faces, nearly all of elements, were 0.31 eV off, and 0.11 eV too low on average. Works between other compounds, and the distance, are unchecked. About a fifth of the library was added after this comparison: most of its magnets, ordered alloys and semimetals, every crystal of over 24 atoms, and those with Pr, Nd or a noble gas.", "properties": {"work of separation": {"bar": "missed, with an error in a change of 1.18 J/m², against a bar of 0.45 and 1.44 for predicting no change", "least_change_taken_as_resolved": "1.45 J/m²"}, "contact potential": {"bar": "missed, with an error in a change of 0.41 eV, against a bar of 0.30 and 0.82 for predicting no change", "least_change_taken_as_resolved": "0.45 eV"}}}, "warnings": ["Nothing tests how far the two crystals would react in time, or whether this interface could be grown. Other faces, endings or oxygen contents can give very different values."], "caution": "Some of these results are doubtful; see the notes after them.", "substrate": {"formula": "NbIr", "space_group": "P4/mmm", "lattice_lengths_A": [2.853, 2.853, 3.857], "face": "(100)", "cells_in_the_ending": 1, "outer_planes_before_relaxing": "Nb, Ir at 1.4 Å, Nb at 2.9 Å", "on_the_relaxed_bare_face": "each element's outermost atom lies at a depth of 0.0 Å for Nb and 1.3 Å for Ir", "bare_work_function_eV": 3.86}, "film": {"formula": "TaTe4", "space_group": "P4/mcc", "lattice_lengths_A": [6.552, 6.552, 6.866], "face": "(110)", "cells_in_the_ending": 1, "outer_planes_before_relaxing": "Te₂, Te₂ at 1.3 Å, Ta₂ at 2.2 Å", "on_the_relaxed_bare_face": "each element's outermost atom lies at a depth of 0.0 Å for Te and 2.2 Å for Ta", "note": "The lattice lengths are the unstrained crystal's, and the bare levels the strained film's.", "bare_work_function_eV": 3.9}, "fit": "1 cell of TaTe₄(110) on 6 of NbIr(100), with [001] along [021], in 66.0 Å² and 90 atoms; the film is strained by +4.6% and −0.8% in the plane and −1.5% along its normal", "values": {"work_of_separation_J_per_m2": 2.26, "shortest_distance_across_A": 2.65, "contact_potential_eV": 0.04}, "standard_errors": {}, "definitions": {"work_of_separation_J_per_m2": "The energy to part the interface into two relaxed slabs, with the film still strained.", "shortest_distance_across_A": "The shortest distance between an atom of the substrate and one of the film.", "contact_potential_eV": "The film's work function less the substrate's, on the bare faces that join."}, "search": ["the learned potential PET-MAD, with D3's dispersion, relaxed 32 placings of 2 pairs of endings, and has a work of separation of 2.64 J/m² for this one", "NbIr ends, before relaxing and in one cell of its face, in Nb, Ir at 1.4 Å, Nb at 2.9 Å", "TaTe₄ ends, before relaxing and in one cell of its face, in Te₂, Te₂ at 1.3 Å, Ta₂ at 2.2 Å", "NbIr's (100) is (110) on the fcc-like axes that are often used for it"], "other_endings": ["in the same DFT with NbIr ending in Ir, Nb at 1.4 Å, Ir at 2.9 Å, which ranks 0.36 J/m² behind: contact potential −0.63 eV and work of separation 1.94 J/m², with a bare work function of 4.53 eV for NbIr and Te–Ir nearest across (its joined cell's furthest atom, of Te, moved 0.41 Å)"], "bonding": "shortest distance across 2.65 Å (Te–Ir, the film's atom first); contacts within 1.17 times their covalent radii and 0.7 Å of both atoms' shortest: Te–Ir 3.0 per nm² at 2.65–2.72 Å, Te–Nb 24.2 per nm² at 2.74–3.16 Å, Ta–Nb 4.5 per nm² at 2.95–3.40 Å", "structure": {"cell_A": [[5.706, 3.857, 0.0], [-5.706, 7.714, 0.0], [0.0, 0.0, 40.32]], "symbols": "Ir Nb Ir Nb Ir Nb Ir Nb Ir Nb Ir Nb Ir Nb Ir Nb Ir Nb Ir Nb Ir Nb Ir Nb Ir Nb Ir Nb Ir Nb Ir Nb Ir Nb Ir Nb Ir Nb Ir Nb Ir Nb Ir Nb Ir Nb Ir Nb Ir Nb Ir Nb Ir Nb Ir Nb Ir Nb Ir Nb Te Te Te Te Ta Ta Te Te Te Te Te Te Te Te Ta Ta Te Te Te Te Te Te Te Te Ta Ta Te Te Te Te", "substrate_atoms": 60, "positions_from_the_learned_potential_A": [[-1.42, 5.79, 6.68], [-2.85, 3.86, 7.83], [-1.43, 5.79, 9.38], [2.85, 7.72, 10.81], [-1.43, 5.79, 12.24], [-2.85, 3.86, 13.67], [-1.41, 5.74, 15.12], [2.74, 7.71, 16.6], [-1.41, 5.51, 18.06], [2.88, 7.54, 19.78], [-1.42, 9.64, 6.68], [-2.85, 7.72, 7.83], [-1.43, 9.64, 9.38], [-2.85, 7.72, 10.81], [-1.43, 9.64, 12.24], [-2.85, 7.71, 13.67], [-1.4, 9.61, 15.07], [-2.85, 7.65, 16.46], [-1.38, 9.72, 17.81], [-2.63, 7.75, 19.14], [1.43, 1.93, 6.68], [0.0, 0.01, 7.83], [1.43, 1.93, 9.38], [5.7, 3.86, 10.81], [1.43, 1.93, 12.24], [0.0, 0.0, 13.67], [1.44, 1.97, 15.06], [-5.65, 7.75, 16.46], [1.5, 2.03, 17.81], [0.1, 0.38, 19.24], [1.43, 5.79, 6.68], [0.0, 3.86, 7.83], [1.43, 5.79, 9.38], [-0.0, 3.86, 10.81], [1.43, 5.79, 12.24], [-0.0, 3.86, 13.67], [1.41, 5.83, 15.12], [0.08, 3.89, 16.54], [1.46, 5.75, 18.05], [0.1, 3.65, 19.74], [-4.28, 5.79, 6.68], [0.0, 7.72, 7.83], [-4.28, 5.79, 9.38], [-0.0, 7.72, 10.81], [1.43, 9.64, 12.24], [-0.0, 7.71, 13.67], [1.41, 9.55, 15.13], [-0.11, 7.61, 16.7], [-4.25, 5.81, 17.98], [0.01, 6.6, 20.1], [-1.42, 1.93, 6.68], [2.85, 3.86, 7.83], [-1.43, 1.93, 9.38], [2.85, 3.86, 10.81], [-1.43, 1.93, 12.24], [2.85, 3.86, 13.67], [-1.42, 2.01, 15.12], [2.97, 3.94, 16.45], [-1.41, 2.11, 18.03], [2.93, 3.74, 19.25], [-2.05, 5.12, 33.64], [1.46, 6.07, 33.64], [-0.61, 3.0, 32.67], [0.03, 8.19, 32.68], [2.57, 7.52, 31.43], [-0.29, 5.6, 31.41], [-2.99, 6.47, 30.75], [2.41, 4.71, 30.75], [-1.21, 3.9, 29.27], [0.63, 7.28, 29.27], [0.59, 1.52, 29.24], [-1.19, 9.66, 29.24], [-3.32, 6.67, 27.89], [2.72, 4.51, 27.9], [-0.3, 11.37, 27.06], [2.56, 1.73, 27.05], [-0.12, 2.58, 26.23], [-0.46, 8.59, 26.22], [-4.18, 7.89, 24.88], [3.43, 3.51, 24.96], [-2.46, 5.38, 24.76], [1.56, 5.92, 24.97], [-0.95, 3.04, 22.41], [-0.53, 8.52, 23.36], [2.01, 7.59, 22.7], [-0.28, 5.74, 22.87], [1.82, 1.66, 21.13], [2.05, 5.13, 21.47], [-2.62, 6.09, 21.37], [-0.16, 9.32, 20.12]], "relaxed_positions_A": [[-1.42, 5.79, 6.68], [-2.85, 3.86, 7.83], [-1.43, 5.79, 9.38], [2.85, 7.72, 10.81], [-1.43, 5.79, 12.24], [-2.85, 3.86, 13.67], [-1.42, 5.74, 15.1], [2.71, 7.72, 16.56], [-1.43, 5.52, 18.04], [2.91, 7.48, 19.78], [-1.42, 9.64, 6.68], [-2.85, 7.72, 7.83], [-1.43, 9.64, 9.38], [-2.85, 7.72, 10.81], [-1.43, 9.64, 12.24], [-2.85, 7.71, 13.67], [-1.41, 9.62, 15.06], [-2.83, 7.64, 16.44], [-1.39, 9.73, 17.81], [-2.63, 7.78, 19.13], [1.43, 1.93, 6.68], [0.0, 0.01, 7.83], [1.43, 1.93, 9.38], [5.7, 3.86, 10.81], [1.43, 1.93, 12.24], [0.0, 0.0, 13.67], [1.43, 1.95, 15.05], [-5.67, 7.75, 16.48], [1.49, 1.99, 17.81], [0.04, 0.41, 19.23], [1.43, 5.79, 6.68], [0.0, 3.86, 7.83], [1.43, 5.79, 9.38], [-0.0, 3.86, 10.81], [1.43, 5.79, 12.24], [0.0, 3.86, 13.67], [1.41, 5.82, 15.09], [0.07, 3.88, 16.53], [1.45, 5.75, 17.99], [0.1, 3.67, 19.67], [-4.28, 5.79, 6.68], [0.0, 7.72, 7.83], [-4.28, 5.79, 9.38], [-0.0, 7.72, 10.81], [1.43, 9.64, 12.24], [0.0, 7.71, 13.67], [1.41, 9.58, 15.09], [-0.09, 7.62, 16.69], [-4.28, 5.83, 17.95], [0.06, 6.61, 20.03], [-1.42, 1.93, 6.68], [2.85, 3.86, 7.83], [-1.43, 1.93, 9.38], [2.85, 3.86, 10.81], [-1.43, 1.93, 12.24], [2.85, 3.86, 13.67], [-1.42, 1.99, 15.08], [2.95, 3.94, 16.45], [-1.44, 2.1, 17.97], [2.89, 3.72, 19.26], [-2.09, 5.12, 33.74], [1.41, 6.06, 33.74], [-0.66, 3.0, 32.77], [-0.02, 8.18, 32.77], [2.52, 7.51, 31.52], [-0.34, 5.59, 31.51], [-3.04, 6.46, 30.85], [2.36, 4.71, 30.85], [-1.26, 3.89, 29.37], [0.58, 7.28, 29.37], [0.54, 1.51, 29.33], [-1.23, 9.65, 29.33], [-3.36, 6.66, 27.99], [2.68, 4.5, 27.99], [-0.34, 11.36, 27.16], [2.51, 1.72, 27.15], [-0.17, 2.57, 26.32], [-0.51, 8.58, 26.32], [-4.17, 7.81, 25.0], [3.4, 3.48, 25.06], [-2.46, 5.31, 24.79], [1.56, 5.89, 24.91], [-1.0, 3.03, 22.32], [-0.56, 8.49, 23.41], [1.95, 7.61, 22.67], [-0.3, 5.73, 22.83], [1.85, 1.64, 21.11], [2.04, 5.11, 21.47], [-2.64, 6.08, 21.36], [-0.17, 9.34, 20.13]], "largest_force_eV_per_A": 0.026}, "notes_on_the_results": {"warnings": ["The joined cell has rearranged, moving an atom of Nb in NbIr by 1.3 Å and an atom of Te in TaTe₄ by 3.1 Å, and another search could end elsewhere."]}, "run_times": ["structure search with the learned potential PET-MAD and D3 (90 atoms): 205 s on 16 vCPUs (Intel Xeon).", "r²SCAN+rVV10 relaxation of a slab in our DFT code, 5 runs (30 to 90 atoms): 27 to 303 s each on 16 vCPUs (AMD EPYC, Intel Xeon).", "r²SCAN+rVV10 single point of a slab in our DFT code, 5 runs (30 to 90 atoms): 29 to 1,124 s each on 16 vCPUs (AMD EPYC, Intel Xeon)."]}